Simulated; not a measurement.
{"formula": "Sc5PdZn4", "space_group": "P4/mmm", "property": "plasma frequency and Fermi velocity", "method": {"name": "r²SCAN", "program": "The DFT code and BoltzTraP2 26.3.1", "known_error": "In our tests on 28 metals, its plasma frequencies missed the measured ones by 13% in the median and were mostly too high, most of all in the magnets Fe and FeSn, at 1.7 and 2.6 times the measured."}, "notes": ["BoltzTraP2 interpolated the bands from 304 irreducible k-points. The sums over the Fermi surface are at 300 K, without spin–orbit coupling. The plasma frequency is Drude's, unscreened. All electrons are taken to have one mean free path λ, which isn't calculated. Correlations that make electrons heavier are left out."], "values": {"plasma_frequency_eV": 4.2, "rms_fermi_velocity_1e5_m_per_s": 4.29, "resistivity_times_mean_free_path_1e-16_ohm_m2": 12.8, "lowest_plasma_frequency_eV": 3.65, "highest_plasma_frequency_eV": 4.45, "resistivity_times_mean_free_path_along_best_axis_1e-16_ohm_m2": 11.5, "resistivity_times_mean_free_path_along_worst_axis_1e-16_ohm_m2": 16.6}, "structure": {"cell": {"a": 3.329, "c": 16.559}, "sites": [["Sc", "1a", 0, 0, 0], ["Sc", "2g", 0, 0, 0.2015], ["Sc", "2g", 0, 0, 0.4028], ["Pd", "1d", 0.5, 0.5, 0.5], ["Zn", "2h", 0.5, 0.5, 0.1013], ["Zn", "2h", 0.5, 0.5, 0.3007]], "relaxed_in": "r²SCAN", "starting_structure": "a calculated one from the Alexandria database"}, "ground_state": {"method": "r²SCAN", "program": "dft", "energy_above_hull_meV_per_atom": 0, "magnetic_order": "none"}, "notes_on_the_results": {"notes": ["The plasma frequency is 4.45 eV in the ab plane and 3.65 along c, with a root mean square of 4.20. On their own k-mesh, these sums have 0.67 states per eV and atom at the Fermi level.", "The resistivity times λ is 11.5 × 10⁻¹⁶ Ω m² in the ab plane and 16.6 along c, with a harmonic mean of 12.8."]}, "run_times": {"this_property": ["r²SCAN single point with band energies (10 atoms, 288 k-points, bands at 56 k-points): 21 s on 4 vCPUs (AMD EPYC).", "r²SCAN single point with band energies, 4 runs (10 atoms, 288 k-points): from 12 s (bands at 128 k-points) to 21 s (bands at 320 k-points) on 16 vCPUs (AMD EPYC), summing to 61 s.", "BoltzTraP2, band interpolation and Boltzmann transport, 3 runs (10 atoms, 9 bands): from 6 s (56 irreducible k-points) to 9 s (304 irreducible k-points) on 4 vCPUs (AMD EPYC), summing to 22 s.", "Together these used 19 vCPU-minutes."]}}